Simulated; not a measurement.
{"formula": "NaAlO2", "space_group": "R-3m", "property": "spin–orbit splittings at the band edges", "method": {"name": "r²SCAN with spin–orbit coupling", "program": "dft", "known_error": "In our tests on 11 semiconductors with no atom heavier than tellurium, r²SCAN's split-off energies were typically 5% under the measured ones (in Carrier and Wei, arXiv:cond-mat/0403409), while its gaps are usually too narrow, and its spin splittings have had only one test against measurement (Sakano et al., arXiv:1205.3005)."}, "notes": ["The bands, and so the gap, were made self-consistent with spin–orbit coupling, with no atom moved.", "The crystal has an inversion, which with time reversal keeps every level twofold, so no band's spins are split.", "The remaining notes are on the crystal's structure and ground state.", "The measured crystal that matches it was made under high pressure, and may be only metastable at normal pressure.", "A real form can lie above another if it is made at high pressure or temperature. DFT can also misrank two forms, as r²SCAN puts rutile above anatase, and hcp Co above bcc.", "The gap in r²SCAN is typically 20 to 30% too narrow, by our tests."], "structure": {"cell": {"a": 2.865, "c": 15.842}, "sites": [["Na", "3a", 0, 0, 0], ["Al", "3b", 0, 0, 0.5], ["O", "6c", 0, 0, 0.2298]], "relaxed_in": "r²SCAN", "starting_structure": "a measured one from the Crystallography Open Database"}, "values": {"r²SCAN_gap_without_the_coupling_eV": 5.9, "r²SCAN_gap_with_the_coupling_eV": 5.9, "valence_top_at": "Γ", "conduction_bottom_at": "Γ", "valence_spin_splitting_meV": 0, "valence_spin_splitting_coefficient_α_eV_Å": 0, "conduction_spin_splitting_meV": 0, "conduction_spin_splitting_coefficient_α_eV_Å": 0}, "ground_state": {"method": "r²SCAN", "program": "dft", "energy_above_hull_meV_per_atom": 29, "magnetic_order": "none"}, "notes_on_the_results": {"notes": ["Without the coupling, neither edge is a threefold level that lies clear of the other bands, so no split-off energy is given.", "The remaining notes are on the crystal's structure and ground state.", "The crystal lies 29 meV per atom above another structure of this formula, one from the Materials Project in space group Pna2_1."]}, "run_times": {"this_property": ["r²SCAN+SOC single point with band energies (4 atoms, 256 k-points, with a search for the band edges over many further k-points): 6 s on 4 vCPUs (AMD EPYC)."]}}